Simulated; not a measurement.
{"step": "Si• + H₂O → Si–OH + H", "site": "a dangling bond on Si, backed by two Si and one O", "place": "0.7 Å into the Si₀.₇₅Ge₀.₂₅ from interface 2, strained Si₀.₇₅Ge₀.₂₅(001) under SiO₂", "stack": "SiO₂ on strained Si₀.₇₅Ge₀.₂₅(001)", "series": ["a molecule that passivates one dangling bond and frees an H atom (at H111, a dangling bond on Si, backed by two Si and one O) in a stack of SiO₂ on strained Si₀.₇₅Ge₀.₂₅(001), by the molecule", "the step X• + H₂O → X–OH + H (X is the site's own atom), at the dangling bonds in a stack of SiO₂ on strained Si₀.₇₅Ge₀.₂₅(001)", "X• + H₂O → X–OH + H (X is the site's own atom), at the dangling bond that H111 leaves in a stack of SiO₂ on Si(001) (model 3), and in stacks of the same bonding, by the channel's share of Ge"], "model": "The clean cell has 208 atoms and is 10.9 × 10.9 Å in the plane. It repeats 18 Å of Si₀.₇₅Ge₀.₂₅ and 12 Å of amorphous SiO₂, with no vacuum. In the plane the Si₀.₇₅Ge₀.₂₅ has r²SCAN's lattice constant of Si (a = 5.444 Å). The alloy is ordered, but its atoms that bond to the film's anions are all Si, and so are those that bear H. Its band edges are those of a 16-atom cell of another order, which in r²SCAN lay within 0.06 eV (about 10% of the gap) of the mean of six random 64-atom ones. The film is one small, fully bonded network of about 2.2 g/cm³, which stands in for the glass. The channel's atoms with one, two and three bonds to O number 2, 5 and 2 at interface 1, and 2, 5 and 0 at interface 2. The cell has the bonds of a model of SiO₂ on Si(001). That is one of 48 networks that were annealed by switching bonds under a model of springs, with six H atoms on chosen sorts of site. The learned potential PET-MAD relaxed the lowest, and r²SCAN chose among eight for a low energy, a clean gap, a small field in the channel and a usual density. The cell was aged until 47 anneals and pushes with PET-MAD proposed nothing that r²SCAN put 0.01 eV lower. r²SCAN then relaxed its atoms and its period. A real interface has many local structures, and this is only one. The disorder of so small a cell leaves a built-in field of about 0.5 V/nm in the film, in HSE06, which shifts its levels with depth. The alloy's order has two planes of pure Si and two of half Ge in turn, which a trend with depth will follow. The three planes beside interface 2 have no Ge.", "method": "Plane-wave PAW DFT in our DFT code, with waves that fade out about a cutoff of 510 eV and end at 561, the one k-point (¼, ¼, ¼) and 0.01 eV of Gaussian smearing. A model of springs sketched routes for this step, with its possible partners and the sides from which they meet. A learned potential followed those, and proposed 3 routes. The meta-GGA r²SCAN took a single point at each one's top, and relaxed the ends of each, with all atoms free in a fixed lattice. It ran a climbing-image nudged elastic band of five inner images on 2 of them, and the one with about the lowest top is given, with a preference for the named bonds and for low ends. That path dipped under an end, so it was run again from the dip. That path's top came before one of its bonds broke, so it was run again for the part in which that breaks, which is the part given. The screened hybrid HSE06 then relaxed that route's ends and band again. The values in the double range-separated hybrid HISS and the long-range corrected hybrid LC-ωPBE are single points on HSE06's structures. The values in r²SCAN+rVV10 and the GGA RPBE are single points on r²SCAN's structures. The periodic images of each stage's fitted dipole are removed by this study's own model of layered dielectrics. Every functional's start, top and end were solved with a search for lower electronic states. This is one step at one site of one model, and another mechanism can be lower. The energies have no vibrations, tunnelling or temperature.", "known_errors": "Against 10 measured activation energies of H₂'s reaction with dangling bonds and of the H's loss, with zero-point terms, HSE06 was 0.35 eV off on average (16% of their size). That missed our marks, but beat predicting no change between like cases. The others' mean misses were: HISS 0.36 eV (17%), r²SCAN 0.39 eV (18%). At the Si and Ge of a channel, its barriers counted from H₂ in the gas were on average 0.33 eV too low (21%), and its energies to free an H atom 0.48 eV too high (18%). Some of the measured barriers count from H₂ dissolved in the oxide, which could move that first error by 0.1 eV (6%) either way. Those are all in Si, SiGe, SiC or SiO₂, and no other material's, passivant's or step's energy was checked. In 162 cases drawn at random, a wider search from another seed found a top over 0.1 eV lower in r²SCAN for 11, by up to 1.05 eV (65% of its barrier). In 124 cases, VASP's r²SCAN barrier on the same structures differed by 0.01 eV on average (0.9%). A site alone was relaxed once from the clean stack's structure, with no search for lower forms. ", "notes": ["In HSE06 and r²SCAN the step between the relaxed ends differs from its name, as Si1–O209 is bonded at both ends.", "In HSE06 and r²SCAN the H that is given off ends bonded to Si2, and not as a free atom.", "In HSE06 the program warned that an end may lie above its minimum, which would make the barrier from it too low.", "This is only the part of a route in which O209–H211 breaks, and its start is a well on that route. ", "In HSE06, HISS, r²SCAN, r²SCAN+rVV10 and RPBE the start has an electron in the stack's own bands, or on atoms further from the site. Its energy then may depend on this thin cell, so no barrier or reaction energy uses it.", "In LC-ωPBE the start has spin or a change of bonds elsewhere in the stack. Its energy then depends on this thin cell, so no barrier or reaction energy uses it."], "conventions": "The reaction energy is the end's less the start's. Each is this route's own local minimum, with the reactants or the products side by side, and their lowest form can lie well under it. Atoms keep their numbers in the clean stack, but for added ones and the site's own H, which follow those, and z runs across the layers. Each near atom is given in one periodic image, so a bond may cross the cell's edge. An IAO charge is an atom's charge in our DFT code's intrinsic atomic orbitals.", "bonds_in_HSE06": {"broken": ["Si2–Si12", "O187–H211", "O209–H211"], "formed": ["Si2–H211"]}, "paths": {"HSE06": {"distance_along_it_angstrom": [0.0, 0.83, 1.65, 2.49, 3.33, 3.82, 4.64], "uncorrected_energy_eV": [0.0, 0.33, 1.1, 0.25, 0.05, 0.08, 0.08], "lengths_angstrom": {"Si2–Si12": [2.38, 2.42, 2.46, 2.87, 3.27, 3.28, 3.25], "Si2–H211": [2.58, 2.37, 1.85, 1.49, 1.49, 1.49, 1.5], "O187–H211": [1.36, 1.65, 2.15, 2.35, 2.55, 2.51, 2.44], "O209–H211": [1.04, 0.98, 1.24, 2.12, 2.57, 2.65, 2.7]}}, "r²SCAN": {"distance_along_it_angstrom": [0.0, 0.87, 1.65, 2.39, 3.14, 3.7, 4.5], "uncorrected_energy_eV": [0.0, 0.35, 0.99, 0.17, -0.1, -0.09, -0.11], "lengths_angstrom": {"Si2–Si12": [2.38, 2.43, 2.46, 2.77, 3.22, 3.25, 3.23], "Si2–H211": [2.58, 2.39, 1.87, 1.5, 1.49, 1.49, 1.5], "O187–H211": [1.36, 1.7, 2.14, 2.3, 2.52, 2.5, 2.44], "O209–H211": [1.04, 0.98, 1.22, 2.04, 2.55, 2.63, 2.7]}}}, "hydrogen's_vibrations_in_r²SCAN": {"moving_atoms_with_all_others_held": ["H211"], "harmonic_modes_per_cm": {"start": [1116, 1298, 2193], "top": ["991i", 813, 1093], "end": [675, 803, 2034]}, "zero_point_energy_to_add_eV": {"barrier": {"H": -0.167, "D": -0.118}, "reverse_barrier": {"H": -0.1, "D": -0.07}, "reaction_energy": {"H": -0.068, "D": -0.048}}}, "electrons_in_HSE06": {"gap of Si₀.₇₅Ge₀.₂₅, eV": 0.91, "start": {"iao_charges": {"O209": -0.69, "H210": 0.4, "H211": 0.39, "Si1": 0.95}, "hirshfeld_spins": {"Si8": 0.04, "Si7": 0.03, "Si16": 0.03, "Si24": 0.03}}, "top": {"iao_charges": {"O209": -0.69, "H210": 0.39, "H211": 0.17, "Si1": 1.0}, "hirshfeld_spins": {"Si2": 0.2, "Si12": 0.18, "H211": 0.13, "O209": 0.11}, "localised orbitals over the valence edge of Si₀.₇₅Ge₀.₂₅": [{"eV": 0.34, "spin": "up", "filling": 1.0, "largest_shares": {"Si12": 0.19, "H211": 0.17, "Si2": 0.11, "Si20": 0.09}}]}, "end": {"iao_charges": {"O209": -0.81, "H210": 0.38, "H211": -0.19, "Si1": 1.08}, "hirshfeld_spins": {"Si12": 0.46, "Si2": 0.07}, "localised orbitals over the valence edge of Si₀.₇₅Ge₀.₂₅": [{"eV": 0.03, "spin": "up", "filling": 1.0, "largest_shares": {"Si12": 0.32, "H211": 0.07, "Si28": 0.05}}]}}, "ends_in_HSE06": {"start": [{"atom": "O209", "bonds_angstrom": {"H210": 0.998, "H211": 1.037, "Si1": 1.744}, "bond_angles_degrees": [114.5, 115.0, 119.1]}, {"atom": "H210", "bonds_angstrom": {"O209": 0.998}}, {"atom": "H211", "bonds_angstrom": {"O209": 1.037, "O187": 1.355}, "bond_angles_degrees": [173.6]}, {"atom": "Si1", "bonds_angstrom": {"O154": 1.619, "O209": 1.744, "Si9": 2.313, "Si10": 2.332}, "bond_angles_degrees": [93.7, 97.8, 107.1, 113.1, 120.4, 124.1]}], "end": [{"atom": "O209", "bonds_angstrom": {"H210": 0.958, "Si1": 1.628}, "bond_angles_degrees": [117.4]}, {"atom": "H210", "bonds_angstrom": {"O209": 0.958}}, {"atom": "H211", "bonds_angstrom": {"Si2": 1.497}}, {"atom": "Si1", "bonds_angstrom": {"O154": 1.628, "O209": 1.628, "Si9": 2.346, "Si10": 2.35}, "bond_angles_degrees": [100.4, 103.6, 105.1, 108.6, 118.1, 121.8]}]}, "near_atoms_in_HSE06_angstrom": {"start": {"H211": [-0.04, -0.66, -0.74], "O209": [-1.03, -0.97, -0.64], "H210": [-1.71, -0.24, -0.68], "Si2": [1.89, 0.73, 0.23], "O187": [1.28, -0.4, -0.91], "Si12": [0.28, 1.99, 1.45], "Si1": [-1.4, -2.24, 0.49], "O175": [2.73, 1.76, -0.74], "Si17": [-1.03, 0.63, 2.92], "O156": [-2.92, 0.81, -0.72], "Si133": [1.59, -0.76, -2.5], "Si9": [-2.59, -0.84, 1.9], "O207": [-1.4, 1.12, -2.76], "O178": [0.16, -0.95, -3.21], "Si13": [3.15, -0.66, 1.62], "Si139": [-2.44, 1.92, -1.82], "O160": [-1.65, 3.12, -1.12], "Si10": [0.31, -3.4, 1.58], "O154": [-2.08, -3.28, -0.55], "Si3": [-0.85, 3.69, 0.22], "Si142": [-1.01, -0.02, -3.84], "Si6": [-4.0, 0.35, 0.49], "O202": [2.36, -2.15, -2.67], "Si129": [-2.93, -3.74, -1.85], "O189": [-3.57, -2.42, -2.56], "O184": [-5.08, -0.7, -0.17], "Si19": [-1.08, -4.76, 2.94]}, "top, those over 0.1 Å from the start": {"H211": [0.0, 0.0, 0.0], "O209": [-0.84, -0.75, -0.51], "Si2": [1.77, 0.51, 0.12], "O187": [1.74, -0.79, -0.97], "Si1": [-1.31, -2.12, 0.44], "O175": [2.54, 1.67, -0.81], "Si133": [1.65, -0.91, -2.57], "O154": [-1.96, -3.11, -0.66], "O202": [2.41, -2.3, -2.94]}, "end, those over 0.1 Å from the start": {"H211": [0.54, 0.81, 0.12], "O209": [-0.91, -1.2, -0.94], "H210": [-0.48, -0.37, -0.73], "Si2": [1.96, 0.35, -0.08], "O187": [1.77, -0.91, -1.11], "Si12": [0.09, 2.29, 1.74], "Si1": [-1.34, -2.17, 0.3], "O175": [2.74, 1.57, -0.86], "Si17": [-1.12, 0.69, 2.96], "O156": [-3.12, 0.94, -0.78], "Si133": [1.79, -0.98, -2.72], "Si9": [-2.53, -0.78, 1.77], "O207": [-1.29, 1.02, -2.68], "O178": [0.33, -1.0, -3.38], "O154": [-2.16, -3.33, -0.49], "Si142": [-0.92, -0.08, -3.81], "O202": [2.51, -2.39, -3.03]}}, "other_routes_in_r²SCAN": ["Its top lies 0.00 eV over the given one's, and in it Si1–O209 doesn't change as named."], "run_times": ["r²SCAN relaxation in our DFT code (208 atoms): 37 s on 16 vCPUs (AMD EPYC).", "r²SCAN single point with a search for lower states in our DFT code, 2 runs (207 to 208 atoms): 97 to 117 s each on 16 vCPUs (AMD EPYC).", "sketches of the reaction's routes from a model of springs: 3 s on 2 vCPUs (AMD EPYC).", "searches for saddles and their ends with a learned potential, and not DFT (210 atoms): 78 s on one shared H100.", "r²SCAN single point in our DFT code, 3 runs (210 atoms): 51 to 72 s each on 16 vCPUs (AMD EPYC, Intel Xeon).", "r²SCAN relaxation of a reaction's end in our DFT code, 11 runs (207 to 210 atoms): 84 to 573 s each on 16 vCPUs (AMD EPYC, Intel Xeon).", "r²SCAN elastic band in our DFT code, 4 runs (210 atoms): 1,788 to 5,560 s each on 16 vCPUs (AMD EPYC, Intel Xeon).", "r²SCAN single point with a search for lower states in our DFT code, 3 runs (210 atoms): 12 to 16 s each on one H100.", "HSE06 relaxation in our DFT code (208 atoms): 221 s on 16 vCPUs (AMD EPYC).", "HSE06 single point with a search for lower states in our DFT code, 4 runs (208 to 210 atoms): 32 to 43 s each on one H100.", "HSE06 relaxation of a reaction's end in our DFT code, 2 runs (210 atoms): 20 to 21 s each on one H100.", "HSE06 elastic band in our DFT code (210 atoms): 198 s on one H100.", "HSE06 relaxation of a reaction's end in our DFT code (207 atoms): 29 s on one H200.", "HSE06 single point with a search for lower states in our DFT code (207 atoms): 28 s on one H200.", "HISS single point with a search for lower states in our DFT code, 3 runs (210 atoms): 44 to 57 s each on one H100.", "HISS single point with a search for lower states in our DFT code, 2 runs (207 to 208 atoms): 46 to 58 s each on one H200.", "RPBE single point with a search for lower states in our DFT code, 3 runs (210 atoms): 11 to 12 s each on one H100.", "RPBE single point with a search for lower states in our DFT code, 2 runs (207 to 208 atoms): 51 to 91 s each on 16 vCPUs (AMD EPYC).", "r²SCAN+rVV10 single point with a search for lower states in our DFT code, 3 runs (210 atoms): 12 to 17 s each on one H100.", "r²SCAN+rVV10 single point with a search for lower states in our DFT code, 2 runs (207 to 208 atoms): 75 to 108 s each on 16 vCPUs (AMD EPYC).", "LC-ωPBE single point with a search for lower states in our DFT code, 3 runs (210 atoms): 68 to 103 s each on one H100.", "LC-ωPBE single point with a search for lower states in our DFT code, 2 runs (207 to 208 atoms): 63 to 74 s each on one H200.", "r²SCAN displacements of hydrogen in our DFT code, 3 runs (210 atoms): 347 to 676 s each on 16 vCPUs (Intel Xeon)."]}